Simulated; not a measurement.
{"formula": "InN", "space_group": "P6_3mc", "property": "the elastic constants, and the bulk, shear and Young's moduli, in HSE06", "method": {"name": "small strains in HSE06, starting from the crystal as relaxed in HSE06", "program": "dft", "run_in": "HSE06", "as_run": ["The DFT code strained the relaxed crystal in HSE06. Its stresses are corrected for a coarse k-mesh by runs of r²SCAN. r²SCAN has next to no gap there, so that correction is rough."], "in_general": "The crystal is relaxed in HSE06, with D3 dispersion if its ground state is in HSE06+D3 or has layers, chains or molecules, and strained slightly along each independent direction, in its magnetic order. Each cell's atoms are relaxed on a coarse k-mesh, and r²SCAN's change of stress on a fine one corrects for that, except in magnetic, correlated or nearly gapless insulators. The moduli are Hill's means at 0 K. The DFT code relaxes the crystal and each strained cell's atoms, and gives the stresses. Our own scripts combine them and fit the constants."}, "caution": "Some of these results are doubtful; see the notes after them.", "values": {"bulk_modulus_in_HSE06_in_GPa": 144, "shear_modulus_in_HSE06_in_GPa": 62, "Young's_modulus_in_HSE06_in_GPa": 162}, "structure": {"cell": {"a": 3.538, "c": 5.702}, "sites": [["In", "2b", "1/3", "2/3", 0], ["N", "2b", "1/3", "2/3", 0.3796]], "relaxed_in": "HSE06", "starting_structure": "a measured one from the Crystallography Open Database"}, "notes_on_the_results": {"notes": ["The DFT code strained the relaxed crystal in HSE06. Its stresses are corrected for a coarse k-mesh by runs of r²SCAN. r²SCAN has next to no gap there, so that correction is rough.", "Elastic constants in GPa (atoms relaxed under strains of about 2%, x along a and y in the plane of a and b): C₁₁ = 235, C₁₂ = 111, C₁₃ = 92.0, C₃₃ = 237, C₄₄ = 55.4.", "A polycrystal, by Hill's mean: bulk modulus 144 GPa, shear modulus 61.6 GPa, Young's modulus 162 GPa, Poisson's ratio 0.31.", "With 700 k-points on the coarse mesh in place of 486, the bulk and shear moduli are 144 and 61.5 GPa, and single strains' stiffnesses move by up to 1%.", "Held at the hybrid's lattice and not its own, and with its atoms relaxed, r²SCAN gives a bulk modulus of 146 GPa and a shear modulus of 56.2 GPa."], "on_the_method": {"caveats": ["With 700 k-points on the coarse mesh in place of 486, the bulk and shear moduli are 144 and 61.5 GPa, and single strains' stiffnesses move by up to 1%."]}}, "run_times": {"this_calculation": ["r²SCAN relaxation in a fixed cell for the elastic constants, 5 runs (4 atoms, 5,733 k-points): from 8 s (2 steps) to 74 s (5 steps) on 16 vCPUs, summing to 2.8 min.", "HSE06 relaxation in a fixed cell for the elastic constants, 4 runs (4 atoms, 486 k-points): from 2.3 min to 6.8 min (both of those: 4 steps) on 16 vCPUs (Intel Xeon), summing to 15 min.", "r²SCAN single point for the elastic constants, 10 runs (4 atoms): from 2 s (486 k-points) to 11 s (5,733 k-points) on 4 vCPUs, summing to 59 s.", "r²SCAN single point for the elastic constants, 2 runs (4 atoms, 5,733 k-points): 14 to 21 s each on 16 vCPUs (AMD EPYC).", "HSE06 single point for the elastic constants, 4 runs (4 atoms, 700 k-points): 56 s to 1.9 min each on 16 vCPUs, summing to 4.8 min.", "Together these used 6.2 vCPU-hours."]}}